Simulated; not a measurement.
{"formula": "CoBPO4(OH)2", "space_group": "P3_121", "property": "refractive index and optical absorption", "method": {"name": "r²SCAN+U by independent particles, moved to HSE06's gap, without excitons, local fields, phonons or spin–orbit coupling", "program": "dft", "known_error": "We have no test on magnets, and in our tests on 54 other crystals with direct gaps over 1.2 eV, it missed the refractive index measured below the gap by 3% on average."}, "notes": ["In a magnet one shift for all transitions is crude, and those within an ion's own shell, which colour many such crystals, are missing.", "The onsets share the error of HSE06's gap. In our tests on 44 magnetic insulators of 3d metals, HSE06 missed the measured gap, mostly an edge of absorption, by 0.7 eV on average, and was usually too wide.", "The remaining notes are on the crystal's structure and ground state.", "In our tests on oxides, the gap in r²SCAN with a U missed measured ones by 0.5 eV on average, and was about as often too wide as too narrow.", "r²SCAN+U can choose the wrong magnetic order, or give one to a crystal that really has none."], "caution": "The crystal's structure or ground state is in some doubt; see the notes after the results.", "structure": {"cell": {"a": 7.467, "c": 12.713}, "sites": [["Co", "3a", 0.1346, 0, "1/3"], ["Co", "3b", 0.2387, 0, "5/6"], ["H", "6c", 0.1074, 0.6437, 0.333], ["H", "6c", 0.2699, 0.5669, 0.0776], ["B", "6c", 0.2586, 0.5675, 0.5421], ["P", "6c", 0.0691, 0.3202, 0.9046], ["O", "6c", 0.0247, 0.2158, 0.3302], ["O", "6c", 0.0765, 0.4732, 0.4716], ["O", "6c", 0.0901, 0.8823, 0.4865], ["O", "6c", 0.1682, 0.7554, 0.2826], ["O", "6c", 0.2142, 0.5513, 0.1483], ["O", "6c", 0.2467, 0.7295, 0.607]], "relaxed_in": "r²SCAN+U (U = 2.3 eV on Co)", "starting_structure": "a calculated one from the Materials Project"}, "values": {"refractive_index_at_long_wavelengths": 1.64, "electronic_permittivity": 2.68, "refractive_index_at_589_nm": 1.65, "refractive_index_at_589_nm_by_polarisation": {"across c": 1.64, "along c": 1.67}, "birefringence_at_long_wavelengths": 0.031, "birefringence_at_589_nm": 0.032, "abbe_number": 73, "onset_of_direct_absorption_at_1_per_μm_eV": 5.15, "onset_above_band_gap_eV": 0.08, "onset_of_direct_absorption_at_10_per_μm_eV": 7.77, "direct_absorption_at_589_nm_per_μm": 0, "efficiency_of_an_ideal_solar_cell_0.5_μm_thick_by_direct_absorption_percent": 0.0}, "ground_state": {"method": "r²SCAN+U", "program": "dft", "energy_above_hull_meV_per_atom": 0, "magnetic_order": "ferromagnetic", "kind_of_order_is_decided_in_this_method": false}, "notes_on_the_results": {"notes": ["Every transition is moved up by 1.10 eV, which makes the least direct gap 5.07 eV, as in HSE06. That is also its band gap.", "The transition across r²SCAN+U's least direct gap, at M, is forbidden or nearly so: its Kane energy 2|p|²/m is under 0.01 eV. No transition at that point up to 3.0 eV higher has a mean Kane energy of 1 eV.", "The polarisations' onsets lie close together: their spread, from where one reaches 1 per μm to where all do, is 0.01 eV.", "Up to 12 eV, the mean ε₂, smoothed by 0.1 eV, has a peak of 0.35 at 6.5 eV.", "The remaining notes are on the crystal's structure and ground state.", "The magnetic order is undecided, since the lowest states are too close to rank with confidence."]}, "run_times": {"this_property": ["HSE06 single point with band energies (66 atoms, 9 k-points, bands at 4 k-points, spin-polarised): 1.7 min on 32 vCPUs (AMD EPYC).", "r²SCAN+U single point with independent-particle optics (66 atoms, 72 k-points, 381 bands, k·p interpolation between the k-points, spin-polarised): 2.7 min on 16 vCPUs (AMD EPYC).", "r²SCAN+U single point with independent-particle optics (66 atoms, 72 k-points, 1 k-point for the optics, 128 empty bands, spin-polarised): 3.4 min on 16 vCPUs (AMD EPYC).", "Together these used 2.5 vCPU-hours."]}}